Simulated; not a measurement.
{"formula": "C7H8N2S", "space_group": "P2_1/c", "property": "relaxed structure and formation energy", "method": {"name": "r²SCAN+rVV10", "program": "dft", "known_error": "On molecular and organic crystals with hydrogen in our tests, none with a Hubbard U, it put 14 formation energies 0.1 eV per atom below their measured enthalpies, and made volumes 5% too small, on average. Its competing phases and elements may have used any of our builds. Put on one zero, their energies agreed within 0.13 meV per atom in nine of ten, but about one magnetic run in fifty ended in another state."}, "notes": ["The hull is built from a list of measured and predicted phases of these elements, in the same method. Most of those were relaxed by a learned potential and then loosely by DFT, which in a few left the potential's cell as it was.", "The formation energy leaves out zero-point energy, which matters with so much hydrogen, and in our tests those of compounds rich in N–H bonds lay 0.06 to 0.19 eV per atom below their measured enthalpies.", "The cohesive energy is relative to free atoms, and not to free molecules.", "An organic compound can lie far above the hull and still keep, since its bonds change only over high barriers.", "The groups are judged by their atoms' distances, and leave out bonds to metals.", "A label such as C1 counts that element's sites, in the structure's order.", "The formation energy is relative to graphite, H₂ molecules, N₂ molecules and orthorhombic S₈.", "Our list of phases has no other structure of this formula, so none was compared.", "In a crystal of molecules, the gap in r²SCAN+rVV10 was typically 35 to 45% narrower than by G₀W₀ in our tests."], "structure": {"cell": {"a": 6.02, "b": 11.398, "c": 9.87, "beta": 90.68}, "sites": [["C", "4e", 0.0963, 0.0531, 0.316], ["C", "4e", 0.0873, 0.6253, 0.1541], ["C", "4e", 0.151, 0.0566, 0.1815], ["C", "4e", 0.1714, 0.6819, 0.2667], ["C", "4e", 0.3404, 0.1352, 0.7942], ["C", "4e", 0.3575, 0.7378, 0.7762], ["C", "4e", 0.3869, 0.1157, 0.6423], ["H", "4e", 0.1592, 0.636, 0.0546], ["H", "4e", 0.1843, -0.0007, 0.3892], ["H", "4e", 0.1927, 0.1893, 0.8098], ["H", "4e", 0.2802, 0.0083, 0.1311], ["H", "4e", 0.2402, 0.1315, 0.579], ["H", "4e", 0.3196, 0.0528, 0.8494], ["H", "4e", 0.4417, 0.0255, 0.6228], ["H", "4e", 0.4438, 0.7371, 0.5696], ["N", "4e", 0.4341, 0.698, 0.8914], ["N", "4e", 0.4582, 0.6973, 0.6629], ["S", "4e", 0.0221, 0.6466, 0.409]], "relaxed_in": "r²SCAN+rVV10", "before_relaxation": {"source": "a measured one from the Crystallography Open Database", "space_group": "P2_1/c", "cell": {"a": 6.132, "b": 11.566, "c": 10.01, "beta": 90.15}, "sites": [["C", "4e", 0.0884, 0.054, 0.3187], ["C", "4e", 0.0911, 0.6273, 0.1514], ["C", "4e", 0.1394, 0.0538, 0.1857], ["C", "4e", 0.1738, 0.6807, 0.2641], ["C", "4e", 0.3458, 0.1372, 0.7946], ["C", "4e", 0.3573, 0.7395, 0.7745], ["C", "4e", 0.39, 0.1213, 0.644], ["H", "4e", 0.1476, 0.6382, 0.064], ["H", "4e", 0.1646, 0.01, 0.3839], ["H", "4e", 0.2152, 0.1856, 0.8103], ["H", "4e", 0.2552, 0.0101, 0.148], ["H", "4e", 0.2575, 0.1389, 0.5911], ["H", "4e", 0.3277, 0.062, 0.8404], ["H", "4e", 0.4357, 0.0409, 0.6248], ["H", "4e", 0.442, 0.7314, 0.5875], ["N", "4e", 0.4329, 0.7034, 0.8886], ["N", "4e", 0.4541, 0.6962, 0.6625], ["S", "4e", 0.0302, 0.6416, 0.4049]]}}, "values": {"formation_energy_eV_per_atom": -0.014, "energy_above_hull_meV_per_atom": 216, "cohesive_energy_eV_per_atom": 4.75, "band_gap_eV": 2.85, "gap_is_direct": true, "least_direct_gap_eV": 2.85, "density_g_per_cm3": 1.49, "volume_Å3_per_atom": 9.4, "magnetic_order": "none", "covalent_groups_of_non_metals_per_formula_unit": {"C7H8N2S": 1}, "dimensions_of_bonding": 0, "is_polar": false, "nearest_neighbours_Å": {"H–N": 1.03, "C–H": 1.08, "C–N": 1.3, "C–C": 1.37, "C–S": 1.71}, "neighbours": {"C1 and C2": "1 H at 1.08 Å and 2 C at 1.37 to 1.41 Å (C–C–C 112 to 113°)", "C3": "1 H at 1.08 Å, 1 C at 1.37 Å and 1 S at 1.71 Å (C–C–S 112°)", "C4": "2 C at 1.38 and 1.45 Å (129° apart) and 1 S at 1.72 Å", "C5 and C7": "2 H at 1.09 to 1.10 Å (107 to 108° apart), 1 N at 1.46 to 1.47 Å and 1 C at 1.54 Å (N–C–C 101 to 106°)", "C6": "2 N at 1.30 and 1.36 Å and 1 C at 1.45 Å", "H1, H2, H3, H4, H5, H6 and H7": "1 C at 1.08 to 1.10 Å", "H8": "1 N at 1.03 Å, facing 1 N at 1.91 Å (N–H···N 175°)", "N1": "2 C at 1.30 and 1.47 Å (106° apart)", "N2": "1 H at 1.03 Å and 2 C at 1.36 and 1.46 Å (C–N–C 108°)", "S": "2 C at 1.71 and 1.72 Å (92° apart)"}, "lowest_mixture_of_other_formulas": [{"formula": "(NH4)2S", "space_group": "Fm-3m", "share_of_atoms": 0.611, "formation_energy_eV_per_atom": -0.377, "structure_is_from": "OQMD"}, {"formula": "C", "share_of_atoms": 0.389}], "energy_above_that_mixture_meV_per_atom": 216}, "measured": ["Measured at 100 K: a = 6.132 Å, b = 11.566 Å, c = 10.010 Å and β = 90.15° (Kia et al., Acta Crystallographica E, 2009; COD 2222176). The relaxed volume is 4.6% smaller. In the measured cell, the relaxed fractional coordinates put every atom but H within 0.09 Å of its measured place, and every H within 0.23 Å. A measured place of H is often rough, above all where it was found with X-rays, which hardly see H and put it too near the atom that it is bonded to."], "notes_on_the_results": {"notes": ["DFT reaches this structure both by itself and after a learned potential has taken the relaxation's first steps. No distortion of lower symmetry was looked for, except any that an order of spins or orbitals brings, so the crystal may be unstable against one.", "The strongest bonds, judged by their lengths, form separate C₇H₈N₂S groups, and the shortest contact between those is H–N at 1.91 Å. Between atoms other than H it is N–N at 2.94 Å.", "No moments survive from a start with parallel spins.", "The band gap is direct, at the zone-boundary point k = (0.5, 0, 0). Here k is in the reciprocal axes of the conventional cell."]}, "run_times": {"relaxation_and_ground_state": ["The learned potential PET-MAD, first guess at the structure, which DFT may not use (72 atoms): 47 s on 4 vCPUs (AMD EPYC).", "r²SCAN+rVV10 single point, 2 runs (72 atoms, spin-polarised): 13 s (12 k-points) and 54 s (16 k-points) on 16 vCPUs.", "r²SCAN+rVV10 relaxation, 4 runs (72 atoms): from 13 s (8 k-points, 7 steps) to 35 s (60 k-points, 2 steps) on 16 vCPUs, summing to 98 s.", "r²SCAN+rVV10 single point with band energies, 3 runs (72 atoms, 16 k-points): from 10 s (bands at 20 k-points) to 17 s (bands at 65 k-points) on 16 vCPUs (AMD EPYC), summing to 41 s.", "Together these used 58 vCPU-minutes."]}}